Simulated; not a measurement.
{"reaction": "GaMe2(OiPr) + HF → GaMe2F + iPrOH", "what": "Exchange of OiPr in isopropoxodimethylgallium with HF, in the gas", "ligands": {"Me": "methyl", "OiPr": "isopropoxo"}, "about": "Each species is calculated as one uncharged molecule in vacuum, in its lowest form found, whatever its form in a real solid, liquid or vapour. Molecules are chosen to fill series, and some have never been made.", "series": ["Exchange of OiPr in MMe2(OiPr) with HF, in the gas", "Exchange of X in GaMe2X with HF, in the gas", "Exchange of OiPr in GaMe2(OiPr) with a co-reactant, in the gas"], "method": {"program": "The DFT code, in Gaussian basis sets, with all electrons and scalar relativity (X2C).", "structures": "Shapes, conformers and spins were searched with the learned potential OrbMol-v2. The lowest few of each spin were then relaxed in PBE0-D3(BJ), which also gave the harmonic vibrations. That used x2c-TZVPPall on C and H, and the energies' basis on other atoms.", "energies": "Single points on those structures, each with a search for lower electronic states, in x2c-TZVPPall (quadruple zeta from K on) with added diffuse functions, and with no counterpoise correction. Open shells are unrestricted, and so is a singlet where that lowers it. Each species has the spin that is lowest in ωB97M-V, which is the main method. ωB97M(2) is a double hybrid.", "CCSD(T)": "On restricted Hartree–Fock orbitals, in x2c-TZVPPall, plus MP2's change on going to x2c-QZVPPall with added diffuse functions. Hf to Hg instead have cc-pwCVTZ-PP and cc-pwCVQZ-PP, with core potentials. The valence is correlated, with any shells just under it, and the rest is frozen. It isn't extrapolated to a complete basis.", "thermal_terms": "An ideal gas at 1 bar, of rigid rotors with PBE0-D3(BJ)'s unscaled harmonic vibrations. The entropy of modes under about 100 cm⁻¹ is damped by Grimme's formula. Only one conformer counts, so entropies and free energies of floppy molecules are rough. All the methods share these terms, and the spin–orbit shift.", "charges_and_bond_orders": "Intrinsic charges and spin populations come from the DFT code's own form of intrinsic atomic orbitals, and bond orders are Wiberg–Mayer indices in similar orbitals.", "spin_orbit_coupling": "Only degenerate radicals' first-order lowering is counted, from their PBE0 orbitals, or for a free atom from the DFT code's built-in PBE atom."}, "check_against_measurements": "This reaction counts as unchecked, as the check had too few cases like it. On 30 measured exchange enthalpies (nearly all the mean, per ligand, of replacing all of a centre's halides, methyls or hydrides with HF or water), ωB97M-V is off by a mean of 5 kJ/mol (11%), and passes the marks that were set beforehand.", "check_of_the_search": "Of 139 random reactions that were searched again, with 2.5 times the effort and other random starts, 0 of 263 species and 2 of 32 saddles came out over 4 kJ/mol lower. The largest fall in a barrier was 41 kJ/mol (13%). The reaction enthalpies moved by a mean of 0.1 kJ/mol (0.04%). That leaves out 1 whose repeat hadn't ended.", "products_less_reactants": {"enthalpy_at_298_K_kJ_per_mol": {"ωB97M-V": -37.8, "PBE0-D3(BJ)": -36.8, "r²SCAN-D4": -39.0, "ωB97M(2)": -34.2, "CCSD(T)": -28.6}, "agreement": "The 5 values agree on its sign. They span 10 kJ/mol, or 28% of ωB97M-V's.", "its_parts_kJ_per_mol": {"ωB97M-V electronic energy": -41.0, "spin–orbit shift": 0.0, "PBE0-D3(BJ) zero-point energy": 7.0, "heating to 298 K": -3.7}, "PBE0-D3(BJ)_entropy_at_298_K_J_per_mol_K": 32, "ωB97M-V_Gibbs_energy_at_1_bar_kJ_per_mol": {"298 K": -47, "500 K": -55, "700 K": -63}, "D3(BJ)_dispersion's_part_of_PBE0's_value_kJ_per_mol": 7.4}, "barrier": {"path": "One step, in the reactant's spin, in which one molecule of the co-reactant binds to the centre, and passes a hydrogen to the leaving ligand's donor atom. No other mechanism was searched, and one may be faster. Any complex of the two reactants isn't calculated here. Where a Lewis acid meets a base such as NH3 or H2O, the barrier from their complex can be higher by 100 kJ/mol or more.", "no_result": "In 48 tries the learned potential OrbMol-v2 found no saddle point that joins these reactants and products. That doesn't show that there is none."}, "species": [{"species": "GaMe2(OiPr)", "name": "isopropoxodimethylgallium", "formula": "C5H13GaO", "spin": "singlet", "starts_relaxed": {"by the learned potential": 32, "by DFT, until clearly higher": 2}, "in_PBE0-D3(BJ)": {"bonds_to_the_centre": [{"ligand": "Me", "count": 2, "distances_Å": {"Ga–C": 1.953}, "bond_order": 0.87, "relaxed_force_constant_N_per_m": 234, "ligand's_intrinsic_charge_e": -0.3}, {"ligand": "OiPr", "count": 1, "distances_Å": {"Ga–O": 1.792}, "bond_order": 0.85, "relaxed_force_constant_N_per_m": 340, "ligand's_intrinsic_charge_e": -0.44}], "angles_degrees": {"C–Ga–C": [130], "C–Ga–O": [112, 118]}, "centre's_charge_e": {"intrinsic": 1.03, "Bader": 1.47}, "dipole_moment_D": 1.54, "highest_filled_level_eV": -7.43, "orbital_gap_eV": 7.0, "zero_point_energy_kJ_per_mol": 444.9, "entropy_at_298_K_J_per_mol_K": 447, "strongest_harmonic_infrared_bands_[cm⁻¹,km/mol]": [[657, 54], [778, 82], [1022, 101], [1166, 114], [3129, 92]], "atoms_Å": "Ga 0.000 0.000 0.000; C -0.622 -1.696 0.742; H -1.449 -2.101 0.159; H -0.984 -1.539 1.762; H 0.180 -2.434 0.781; C -0.998 1.466 -0.796; H -1.690 1.895 -0.069; H -0.316 2.246 -1.135; H -1.590 1.118 -1.644; C 4.060 -0.262 -0.044; C 2.712 -0.562 0.582; C 2.753 -0.419 2.093; O 1.763 0.319 0.026; H 4.007 -0.366 -1.129; H 4.356 0.764 0.185; H 4.830 -0.940 0.333; H 2.449 -1.605 0.344; H 3.500 -1.082 2.535; H 2.998 0.610 2.362; H 1.782 -0.666 2.531"}}, {"species": "HF", "name": "hydrogen fluoride", "formula": "HF", "smiles": "F", "spin": "singlet"}, {"species": "GaMe2F", "name": "fluorodimethylgallium", "formula": "C2H6FGa", "spin": "singlet", "starts_relaxed": {"by the learned potential": 16, "by DFT, until clearly higher": 1}, "in_PBE0-D3(BJ)": {"bonds_to_the_centre": [{"ligand": "Me", "count": 2, "distances_Å": {"Ga–C": 1.941}, "bond_order": 0.88, "relaxed_force_constant_N_per_m": 244, "ligand's_intrinsic_charge_e": -0.29}, {"ligand": "F", "count": 1, "distances_Å": {"Ga–F": 1.77}, "bond_order": 0.67, "relaxed_force_constant_N_per_m": 357, "ligand's_intrinsic_charge_e": -0.59}], "angles_degrees": {"C–Ga–C": [136], "C–Ga–F": [112]}, "centre's_charge_e": {"intrinsic": 1.16, "Bader": 1.51}, "dipole_moment_D": 2.9, "highest_filled_level_eV": -8.04, "orbital_gap_eV": 7.39, "zero_point_energy_kJ_per_mol": 192.8, "entropy_at_298_K_J_per_mol_K": 348, "strongest_harmonic_infrared_bands_[cm⁻¹,km/mol]": [[184, 20], [622, 50], [641, 99], [751, 44], [784, 50]], "atoms_Å": "Ga 0.000 0.000 0.000; C 0.562 -1.839 0.264; H 1.650 -1.896 0.188; H 0.254 -2.236 1.230; H 0.146 -2.464 -0.529; C -0.900 1.354 1.059; H -0.329 2.283 1.028; H -1.034 1.049 2.097; H -1.881 1.556 0.623; F 0.406 0.589 -1.619"}}, {"species": "iPrOH", "name": "isopropanol", "formula": "C3H8O", "smiles": "CC(C)O", "spin": "singlet"}], "run_times": ["search over shapes, conformers and spins, with the learned potential OrbMol-v2, 4 runs (2 to 20 atoms): 10 to 175 s each on 4 vCPUs (AMD EPYC).", "PBE0-D3(BJ) relaxations and vibrations, in the DFT code (20 atoms): 191 s on 8 vCPUs (AMD EPYC).", "single points in four functionals, with PBE0's charges and bond orders, in the DFT code (20 atoms): 103 s on 8 vCPUs (AMD EPYC).", "PBE0-D3(BJ) relaxations and vibrations, in the DFT code, 3 runs (2 to 12 atoms): 4 to 39 s each on 4 vCPUs (AMD EPYC).", "single points in four functionals, with PBE0's charges and bond orders, in the DFT code, 3 runs (2 to 12 atoms): 9 to 46 s each on 4 vCPUs (AMD EPYC).", "CCSD(T) in a triple-zeta basis, and MP2 in a quadruple-zeta one, in the DFT code (20 atoms): 318 s on 16 vCPUs (AMD EPYC).", "CCSD(T) in a triple-zeta basis, and MP2 in a quadruple-zeta one, in the DFT code (2 atoms): 3 s on 4 vCPUs (AMD EPYC).", "CCSD(T) in a triple-zeta basis, and MP2 in a quadruple-zeta one, in the DFT code, 2 runs (10 to 12 atoms): 17 to 33 s each on 8 vCPUs (AMD EPYC).", "search for the saddle point, with the learned potential OrbMol-v2 (22 atoms): 841 s on 4 vCPUs (AMD EPYC)."]}